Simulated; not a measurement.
{"formula": "CrUSe4", "space_group": "P2/m", "property": "band gap", "method": {"name": "HSE06, without phonons or spin–orbit coupling", "program": "dft", "known_error": "We have no test on such magnets, and in our tests on four magnetic dioxides of actinides HSE06 missed the measured gap by 0.3 eV on average."}, "notes": ["Whether the gap is direct is judged in the zone of the magnetic cell, which is twice as large as the crystal's primitive cell and folds its bands.", "HSE06 can open a false gap in a magnetic chalcogenide, pnictide or intermetallic compound of V, Cr, Fe, Co or Ni that is really a metal, or make a real gap far too wide: in one of our tests three times the measured one.", "Spin–orbit coupling, which is left out, splits a partly filled f shell, and may change this gap markedly.", "The remaining notes are on the crystal's structure and ground state.", "A partly filled 5f shell has several states in r²SCAN, and a calculation can end in one that is up to 0.1 eV per atom above the lowest, with another gap and another ranking of the magnetic orders.", "The ground state's moments on uranium are the spins alone, without the orbital moments that spin–orbit coupling brings. The real moments on uranium, and their order, may be quite different, or they may vanish.", "r²SCAN puts the filled 5f levels of uranium too high and the empty ones too low, so the real gap may be much wider than r²SCAN's.", "r²SCAN+rVV10 can choose the wrong magnetic order, or give one to a crystal that really has none."], "caution": "Some of these results are doubtful; see the notes after them.", "structure": {"cell": {"a": 6.4, "b": 3.898, "c": 6.141, "beta": 90.47}, "sites": [["Cr", "1a", 0, 0, 0], ["U", "1e", 0.5, 0.5, 0], ["Se", "2m", 0.3124, 0, 0.744], ["Se", "2n", 0.1446, 0.5, 0.236]], "relaxed_in": "r²SCAN+rVV10", "starting_structure": "a calculated one from the Alexandria database"}, "values": {"band_gap_eV": 1.29, "gap_type": "indirect", "least_direct_gap_eV": 1.43, "band_gap_with_spin_orbit_eV": null}, "ground_state": {"method": "r²SCAN+rVV10", "program": "dft", "energy_above_hull_meV_per_atom": 50, "band_gap_eV": 0.68, "band_gap_with_spin_orbit_eV": 0.57, "magnetic_order": "antiferromagnetic", "kind_of_order_is_decided_in_this_method": false}, "notes_on_the_results": {"notes": ["HSE06's state is the lower of two that were found with the d or f orbitals filled differently, by 28 meV per atom.", "HSE06 with spin–orbit coupling isn't set up here for magnets. The change that the coupling makes in r²SCAN+rVV10 would leave a gap of 1.18 eV, but what it does to this partly filled shell there needn't hold in HSE06.", "The remaining notes are on the crystal's structure and ground state.", "The magnetic order is undecided, since the lowest states are too close to rank with confidence.", "The gap depends on the order: in r²SCAN+rVV10 and on the same k-points, another state, with a net moment of 4.0 μB per formula unit, has a gap that is 0.08 eV narrower."]}, "run_times": {"this_property": ["HSE06 single point with band energies, 2 runs (12 atoms, 30 k-points, bands at 8 k-points, spin-polarised): 5.6 to 52 min each on 16 vCPUs.", "PBEsol+U single point, 9 runs (12 atoms, 8 k-points, spin-polarised): 10 s to 2.6 min each on 4 vCPUs, summing to 5.6 min.", "PBEsol+U search for the lowest filling of the orbitals (12 atoms, 8 k-points, spin-polarised, light settings): 80 s on 4 vCPUs (Intel Xeon 6975P-C).", "Together these used 16 vCPU-hours."]}}